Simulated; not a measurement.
{"formula": "ScHfRu2", "space_group": "P4/mmm", "property": "Mössbauer parameters", "of": {"nucleus": "99Ru"}, "method": {"name": "r²SCAN", "program": "dft", "known_error": "In our tests its isomer shifts missed 11 measured ones by 0.06 mm/s on average, of a range of 1.9."}, "notes": ["The parameters are for atoms at rest. Velocities are for the γ ray of 89.4 keV. The coupling is eQVzz, for the excited level's tabulated quadrupole moment Q of +231 mb (Stone, IAEA, INDC(NDS)-0833, 2021).", "The isomer shift is against Ru metal, from the density at the nucleus by a straight line that is fitted to the measured shifts of 11 sites. Four of those are complex ions, which we calculated in salts of our own choice. We haven't compared this nucleus's calculated couplings with measured ones.", "Spin–orbit coupling is left out, which can move the gradients at and beside Hf. In our tests it moved some heavy elements' by next to nothing, and Bi's in Bi₂Se₃ by over half."], "values": {"sites": {"Ru": {"isomer_shift_mm_per_s": -0.1, "quadrupole_coupling_mm_per_s": 0.05, "Vzz_1e21_V_per_m2": 0.66, "asymmetry": 0.55, "Vzz_axis": "along c"}}}, "structure": {"cell": {"a": 4.538, "c": 3.207}, "sites": [["Sc", "1a", 0, 0, 0], ["Hf", "1c", 0.5, 0.5, 0], ["Ru", "2e", 0, 0.5, 0.5]], "relaxed_in": "r²SCAN", "starting_structure": "a calculated one from the Open Quantum Materials Database"}, "ground_state": {"method": "r²SCAN", "program": "dft", "energy_above_hull_meV_per_atom": 0, "magnetic_order": "none"}, "notes_on_the_results": {"notes": ["By Löwdin's projections, Ru's d orbitals hold 7.52 electrons, and dxy + dx²−y² − (dxz + dyz)/2 − dz² is 0.00, with z along the axis of Vzz. These counts move charge from anions to cations, so they compare only between sites with like neighbours, and to about 0.03 electron. A positive imbalance makes Vzz more positive, but uneven p orbitals, which aren't counted, often outweigh it."]}, "run_times": {"this_property": ["r²SCAN single point with electric field gradients (4 atoms, 14,904 k-points): 18 s on 16 vCPUs (AMD EPYC).", "r²SCAN single point with electric field gradients (4 atoms, 5,746 k-points): 57 s on 4 vCPUs (Intel Xeon).", "r²SCAN single point (4 atoms, 3,146 k-points): 50 s on 4 vCPUs (Intel Xeon).", "Together these used 12 vCPU-minutes."]}}